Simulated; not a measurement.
{"material": "amorphous In₈₈W₁₂ oxide", "nominal_atomic_percent": {"In": 32.84, "O": 62.69, "W": 4.48}, "how_its_cells_were_made": "The learned potential PET-MAD-S 1.6 cooled 6 melts of about 100 atoms (starting temperature 3200 to 3800 K) at 69 to 84 K/ps, with its pressure corrected to DFT's, to 45% of their starting temperature, and then to 300 K in a few ps. VASP, in r²SCAN+rVV10 without spin, then relaxed each glass's atoms and volume at 0 K. Springs kept the hot anions from pairing. So fast a quench leaves more disorder than a real glass has, and the composition may really crystallise or unmix.", "cell": "Number 3 of 5. One cell's values scatter about the glass's.", "atoms_in_the_cell": {"In": 34, "O": 63, "W": 4}, "structure": {"method": "A learned potential's quench, last relaxed in r²SCAN+rVV10 by our DFT code.", "cubic_cell_side_angstrom": 11.028, "positions_angstrom": {"In": [[1.44, 8.02, 9.81], [0.31, 9.73, 1.18], [6.68, 2.11, 10.03], [6.99, 9.31, 3.92], [8.64, 7.86, 1.21], [2.91, 3.91, 0.05], [4.28, 0.64, 4.98], [3.32, 0.25, 10.12], [10.29, 0.95, 4.54], [1.7, 9.63, 4.53], [0.78, 6.81, 6.88], [1.28, 6.73, 2.04], [10.86, 4.98, 10.46], [3.86, 5.8, 7.74], [9.42, 9.37, 6.19], [3.93, 7.23, 4.59], [7.16, 4.82, 8.17], [5.73, 4.13, 5.02], [1.22, 0.23, 7.54], [3.85, 9.06, 1.89], [9.1, 10.46, 9.67], [10.84, 3.52, 2.63], [0.34, 1.63, 10.59], [8.12, 4.43, 1.01], [1.81, 3.34, 7.85], [2.04, 1.17, 2.45], [3.53, 8.99, 7.39], [6.08, 9.6, 10.43], [8.28, 0.7, 1.66], [9.37, 7.4, 9.15], [6.62, 8.32, 7.24], [7.22, 0.62, 6.34], [4.76, 2.57, 7.63], [2.31, 3.94, 4.71]], "O": [[9.23, 4.26, 7.68], [2.07, 8.41, 0.72], [1.0, 2.33, 4.0], [4.56, 10.45, 0.53], [2.59, 7.27, 8.3], [6.99, 6.2, 1.22], [1.62, 5.6, 0.28], [7.84, 9.72, 2.02], [5.29, 9.27, 8.54], [0.29, 2.28, 6.89], [6.76, 4.5, 10.3], [2.16, 8.04, 5.8], [3.25, 10.71, 3.4], [7.95, 8.6, 10.32], [1.74, 0.22, 0.56], [4.47, 2.45, 0.65], [9.97, 3.56, 0.74], [7.36, 0.22, 10.62], [3.85, 2.37, 3.3], [5.2, 8.37, 3.37], [8.96, 1.73, 6.44], [0.17, 3.33, 9.24], [4.94, 1.2, 9.16], [4.34, 5.21, 0.88], [7.14, 2.49, 1.07], [10.59, 7.94, 2.04], [2.25, 9.86, 8.88], [8.51, 10.69, 4.78], [9.37, 1.95, 3.01], [7.76, 6.76, 8.04], [9.23, 6.15, 10.98], [0.52, 10.7, 3.1], [5.76, 2.04, 5.6], [6.17, 3.81, 2.99], [9.16, 4.98, 3.16], [0.15, 10.54, 5.81], [1.15, 5.02, 3.27], [10.51, 8.34, 7.53], [1.94, 5.07, 6.58], [10.53, 0.61, 8.7], [8.04, 10.11, 7.69], [4.79, 7.42, 6.5], [8.07, 7.36, 3.22], [7.87, 8.04, 5.53], [2.07, 1.56, 9.07], [8.88, 2.2, 9.5], [0.18, 6.33, 8.93], [2.51, 7.97, 3.21], [3.15, 2.57, 6.24], [5.81, 10.26, 5.58], [1.49, 2.78, 1.1], [3.41, 4.06, 9.03], [4.01, 5.16, 4.46], [5.29, 6.29, 9.28], [10.59, 8.91, 10.28], [10.24, 6.53, 5.28], [2.89, 10.69, 6.23], [10.01, 0.29, 0.5], [6.06, 0.83, 2.8], [6.86, 2.68, 8.02], [5.35, 4.58, 7.03], [5.15, 7.85, 0.4], [7.49, 5.24, 5.37]], "W": [[9.7, 2.55, 7.92], [8.7, 6.2, 4.44], [5.39, 2.37, 2.24], [5.58, 6.13, 0.02]]}}, "density": {"method": "The volume that VASP's r²SCAN+rVV10 gave after the learned potential's quench.", "known_error": "It was 4% from the measured density (root mean square) in 45 oxide glasses and dense films.", "g_per_cm3": 6.99}, "thermal_conductivity": {"method": "Calculated by the harmonic theory of Allen and Feldman, in r²SCAN+rVV10 without spin, by our plane-wave PAW DFT code. That relaxed the cell's atoms again at its volume, to 0.003 eV/Å, and found its force constants by perturbation theory, at 500 eV and Γ. They were interpolated to 4×4×4 wavevectors, with the long-ranged forces of the Born charges. A mode's diffusivity sums its couplings to the others by the heat flux, and we gave that sum's delta function a Gaussian's standard deviation of 0.99 meV, which is four spacings of the lower half of the modes. The modes have Bose–Einstein statistics, and the structure is frozen at every temperature. Anharmonicity, the long free paths of sound waves, any electrons' heat and a film's interfaces are left out.", "known_error": "It usually reads low, and it failed its check on films. For about 55 bulk oxide glasses at room temperature, it gave a median 0.8 of the measured value, and 0.65 to 1.1 for eight in ten. About a quarter of those were measured as diffusivities, which we multiplied by our own heat capacities. For 19 oxide and nitride films the median was 0.8 too, but that range was 0.5 to 1.6, and it predicted the changes between one laboratory's films no better than assuming none. In–Zn and In–Ga–Zn oxides read 0.45 to 0.75, and no oxide of Hf or Zr could be checked. Other temperatures are nearly unchecked, and the cold values can be much lower still, as Si₃N₄'s was at 100 K.", "at_300_k_w_per_m_k": 0.768, "along_x_y_and_z_at_300_k_w_per_m_k": [0.8, 0.767, 0.737], "by_temperature_w_per_m_k": {"100 K": 0.428, "150 K": 0.566, "200 K": 0.661, "250 K": 0.724, "300 K": 0.768, "400 K": 0.82, "500 K": 0.848, "600 K": 0.864}}, "dielectric_response": {"method": "Perturbation theory in r²SCAN+rVV10 by our DFT code, on a shifted 2×2×2 mesh, with the ions' part from the harmonic modes at Γ. One soft mode can dominate that part in a cell.", "known_error": "These weren't themselves checked against measurements. In 356 oxide cells both constants were a median 2% above those of a method in VASP, whose static constant erred by about 25% against measured oxides. That one was 1.6 to 1.8 times too high for five of nine films with much La or Zr, and only 0.4 to 0.6 of the four highest measured constants, those of Nb₂O₅, SrTa₂O₆, LaLuO₃ and a bismuth borate.", "electronic_dielectric_constant": 4.41, "static_dielectric_constant": 15.6, "mean_born_charges_e": {"In": 3.33, "O": -2.14, "W": 5.43}}, "notes_on_the_results": {"remarks": ["One melt gave no relaxation. The relaxation stalled."]}, "run_times": ["r²SCAN+rVV10 relaxation, perturbation theory with a field and Allen–Feldman sums in our DFT code (101 atoms): 656 s on 16 vCPUs (AMD EPYC)."]}